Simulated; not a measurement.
{"material": "amorphous Zn₆₄Ga₃₁In₅ oxide", "family": "amorphous oxide semiconductors", "design": {"base": "Zn", "second": "In", "second_percent": 5, "third": "Ga", "third_percent": 31, "fourth": null, "fourth_percent": 0}, "nominal_atomic_percent": {"Ga": 14.22, "In": 2.29, "O": 54.13, "Zn": 29.36}, "method": "One cell of this glass, which learned potentials quenched from the melt and DFT then relaxed. One cell's values scatter about the glass's. Springs kept the hot anions from pairing. So fast a quench leaves more disorder than a real glass has, and the composition may really crystallise or unmix. VASP then calculated the cells in r²SCAN+rVV10 at one k-point, without spin. A cell counts as relaxed if no force is over 0.15 eV/Å. A learned potential proposes how the ions follow a strain or a field, and directions in which it slides are pinned. That can leave one cell's modulus a fifth too high. The moduli are Voigt's averages, an upper bound. Neighbours are counted within 1.32 times the cation's usual distance to its three nearest anions, and their means are over the cations. The mean bond length averages each kind of bond's median. The formation energy is from the elements' crystals and molecules, whose runs had their own cutoff and k-meshes, with no correction. The electrons' responses are plain r²SCAN's. The spectrum is of independent electrons on a finer mesh, with the empty bands raised by HSE06's shift. Tauc's line is fitted where α is 30,000 to 200,000 per cm, and no gap is given where it ends well below the cells' lowest transitions. The index is at 633 nm, from ε∞ in a finite field, with that spectrum's dispersion.", "check_against_measurements": {"summary": "Against measurements on dense films and bulk glasses of oxides and oxynitrides, this method's mean error, and its root-mean-square error in a change, were: density 1% low and 5% (45 cases); Young's modulus 18% low and 21% (29 cases); index 1% high and 3% (34 cases); dielectric constant κ 3% low and 37% (76 cases); Tauc gap 13% low and 23% (31 cases, and 1 with no value). Over amorphous materials of all sorts, they were 1% high and 2% for 50 bond lengths, and 1% high and 13% for 53 coordination numbers. No formation energy or thermal conductivity was compared.", "properties": {"density": {"bar": "met", "least_change_taken_as_resolved": "12%"}, "Young's modulus": {"bar": "missed, with an error in a change of 21% (23% among films), against a bar of 11% and 64% for predicting no change", "least_change_taken_as_resolved": "26%"}, "refractive index": {"bar": "missed, with an error in a change of 4.1% among films, against a bar of 3.5% and 19% for predicting no change", "least_change_taken_as_resolved": "7%"}, "dielectric constant κ": {"bar": "missed, with an error in a change of 37% (45% among films), against a bar of 15% and 90% for predicting no change", "least_change_taken_as_resolved": "57%"}, "mean bond length": {"bar": "missed, with an error in a change of 2.7% among films, against a bar of 2% and 22% for predicting no change", "least_change_taken_as_resolved": "4%"}, "mean coordination number": {"bar": "missed, with an error in a change of 13% (15% among films), against a bar of 10% and 69% for predicting no change", "least_change_taken_as_resolved": "17%"}}}, "atoms_in_the_cell": {"Ga": 14, "In": 2, "O": 52, "Zn": 28}, "density_g_per_cm3": 5.441, "youngs_modulus_gpa": 100.432, "mean_coordination": 4.364, "mean_bond_length_angstrom": 1.967, "formation_energy_ev_per_atom": -1.719, "bulk_modulus_gpa": 100.98, "shear_modulus_gpa": 37.636, "failures": [], "structure_from_the_learned_potential": {"cubic_cell_side_angstrom": 10.601, "positions_angstrom": {"Ga": [[1.396, 3.845, 6.051], [9.072, 1.202, 9.428], [9.485, 8.102, 0.018], [4.646, 7.771, 6.26], [8.903, 9.263, 7.795], [8.055, 7.548, 5.329], [6.607, 0.898, 7.455], [1.64, 4.52, 3.092], [9.604, 5.127, 5.245], [8.993, 1.745, 1.727], [10.601, 9.306, 4.903], [6.34, 7.144, 0.361], [10.295, 7.093, 2.752], [4.462, 3.364, 7.454]], "In": [[4.227, 3.14, 4.196], [6.784, 3.718, 9.925]], "O": [[8.133, 3.982, 5.602], [3.312, 5.749, 0.104], [4.815, 9.43, 6.992], [7.722, 2.129, 8.458], [5.333, 4.539, 8.572], [2.15, 0.218, 7.94], [9.957, 0.098, 8.257], [0.109, 3.79, 4.33], [8.346, 3.471, 1.21], [10.365, 8.9, 3.119], [7.237, 8.582, 4.084], [7.746, 8.298, 0.656], [6.322, 6.898, 6.261], [3.479, 6.812, 7.349], [2.652, 3.556, 7.389], [2.637, 2.643, 10.001], [2.511, 0.204, 0.485], [1.425, 6.397, 2.978], [4.91, 1.569, 7.953], [5.097, 10.098, 10.335], [8.483, 1.35, 3.473], [6.289, 5.331, 0.712], [1.486, 8.39, 5.438], [4.206, 7.66, 4.514], [3.49, 1.375, 5.108], [5.29, 2.549, 0.235], [0.194, 1.325, 2.128], [2.565, 4.29, 4.706], [7.28, 9.979, 8.298], [6.896, 0.905, 5.684], [0.534, 5.492, 6.413], [0.077, 2.836, 7.05], [8.724, 6.315, 6.58], [9.138, 8.998, 5.989], [8.238, 0.711, 0.405], [6.104, 5.693, 3.462], [9.126, 6.423, 4.005], [5.872, 7.23, 9.175], [4.984, 7.707, 1.554], [0.452, 5.095, 9.41], [0.612, 0.468, 5.063], [5.337, 3.656, 5.871], [3.529, 4.144, 2.384], [2.59, 9.505, 2.821], [0.927, 4.066, 1.444], [0.174, 9.374, 0.135], [10.142, 6.638, 0.965], [10.352, 2.377, 10.007], [6.097, 2.902, 3.223], [9.312, 7.788, 8.807], [5.829, 10.504, 2.407], [8.259, 4.795, 8.815]], "Zn": [[7.331, 2.482, 4.703], [0.666, 0.962, 7.014], [3.687, 0.381, 6.804], [1.816, 6.886, 6.518], [7.041, 6.11, 7.952], [6.818, 10.018, 0.72], [4.49, 5.798, 1.913], [9.874, 4.235, 0.199], [8.794, 3.44, 7.408], [7.048, 10.455, 4.038], [5.523, 9.11, 8.748], [5.762, 7.676, 3.378], [5.725, 1.668, 1.82], [4.14, 6.1, 9.004], [1.406, 5.789, 0.4], [2.48, 7.794, 3.799], [0.92, 10.015, 1.81], [3.97, 1.132, 9.861], [7.074, 4.481, 2.353], [1.259, 3.373, 8.813], [1.351, 2.072, 0.737], [1.422, 10.18, 9.539], [10.337, 1.888, 4.046], [9.929, 6.016, 8.152], [2.516, 0.131, 4.205], [3.703, 3.812, 0.424], [6.351, 5.164, 5.299], [4.022, 9.641, 1.406]]}}, "structure_relaxed_by_dft": {"cubic_cell_side_angstrom": 10.569, "positions_angstrom": {"Ga": [[1.419, 3.848, 6.022], [9.045, 1.195, 9.4], [9.422, 8.023, 0.021], [4.639, 7.781, 6.244], [8.882, 9.227, 7.785], [8.016, 7.52, 5.317], [6.579, 0.874, 7.437], [1.626, 4.501, 3.071], [9.575, 5.101, 5.232], [8.981, 1.755, 1.718], [10.546, 9.277, 4.864], [6.297, 7.117, 0.379], [10.223, 7.051, 2.717], [4.476, 3.36, 7.444]], "In": [[4.204, 3.165, 4.177], [6.789, 3.689, 9.914]], "O": [[8.121, 3.953, 5.602], [3.327, 5.741, 0.125], [4.868, 9.46, 6.942], [7.694, 2.124, 8.43], [5.37, 4.548, 8.539], [2.181, 0.215, 7.928], [9.981, 0.066, 8.272], [0.14, 3.768, 4.318], [8.302, 3.465, 1.211], [10.289, 8.868, 3.077], [7.232, 8.561, 4.05], [7.705, 8.266, 0.692], [6.307, 6.897, 6.256], [3.46, 6.884, 7.381], [2.672, 3.59, 7.367], [2.633, 2.644, 9.95], [2.468, 0.21, 0.463], [1.411, 6.385, 2.882], [4.894, 1.568, 7.941], [5.065, 10.069, 10.304], [8.452, 1.357, 3.465], [6.256, 5.301, 0.717], [1.47, 8.361, 5.395], [4.178, 7.63, 4.502], [3.427, 1.415, 5.079], [5.281, 2.524, 0.209], [0.211, 1.309, 2.132], [2.59, 4.384, 4.696], [7.28, 9.959, 8.329], [6.903, 0.883, 5.671], [0.537, 5.489, 6.378], [0.102, 2.828, 7.036], [8.685, 6.272, 6.58], [9.102, 8.963, 5.978], [8.244, 0.671, 0.416], [6.055, 5.683, 3.465], [9.072, 6.387, 3.993], [5.869, 7.212, 9.147], [4.932, 7.687, 1.558], [0.519, 5.123, 9.362], [0.605, 0.462, 5.055], [5.347, 3.62, 5.847], [3.491, 4.082, 2.351], [2.571, 9.471, 2.8], [0.889, 4.04, 1.43], [0.241, 9.192, 0.136], [10.005, 6.509, 0.953], [10.296, 2.409, 9.98], [6.064, 2.899, 3.212], [9.233, 7.728, 8.778], [5.791, 10.467, 2.408], [8.292, 4.769, 8.859]], "Zn": [[7.281, 2.481, 4.703], [0.685, 0.955, 7.001], [3.686, 0.407, 6.758], [1.826, 6.873, 6.495], [7.064, 6.1, 7.961], [6.791, 9.995, 0.719], [4.464, 5.761, 1.951], [9.799, 4.317, 0.164], [8.787, 3.429, 7.412], [7.05, 10.434, 4.008], [5.503, 9.079, 8.725], [5.733, 7.698, 3.356], [5.694, 1.665, 1.814], [4.137, 6.085, 8.984], [1.424, 5.762, 0.428], [2.461, 7.753, 3.757], [0.905, 9.979, 1.782], [3.92, 1.112, 9.8], [7.05, 4.476, 2.361], [1.255, 3.375, 8.784], [1.339, 2.094, 0.727], [1.4, 10.093, 9.487], [10.3, 1.874, 4.045], [9.941, 6.005, 8.117], [2.489, 0.129, 4.181], [3.728, 3.8, 0.389], [6.333, 5.158, 5.307], [3.986, 9.603, 1.387]]}}, "run_times": ["melt and quench on the learned potential PET-MAD-S 1.6 (with VASP's single points, to correct its pressure), 6 runs (96 to 98 atoms): 2,160 to 7,654 s each on 16 vCPUs (AMD EPYC, Intel Xeon).", "r²SCAN+rVV10 relaxation in VASP, 6 runs (96 to 98 atoms): 756 to 2,399 s each on 16 vCPUs (AMD EPYC, Intel Xeon).", "r²SCAN response to a field in VASP, 4 runs (96 to 98 atoms): 1,287 to 2,769 s each on 16 vCPUs (AMD EPYC).", "r²SCAN+rVV10 force constants in VASP, 4 runs (96 to 98 atoms): 1,428 to 2,032 s each on 16 vCPUs (AMD EPYC, Intel Xeon).", "r²SCAN+rVV10 elastic constants in VASP, 6 runs (96 to 98 atoms): 1,817 to 3,401 s each on 16 vCPUs (AMD EPYC, Intel Xeon).", "HSE06 levels in VASP, 4 runs (96 to 98 atoms): 313 to 384 s each on 16 vCPUs (AMD EPYC, Intel Xeon).", "r²SCAN optical spectrum in VASP, 4 runs (96 to 98 atoms): 1,161 to 1,743 s each on 16 vCPUs (AMD EPYC, Intel Xeon)."]}